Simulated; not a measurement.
{"formula": "K3NS2O6·H2O", "space_group": "P-1", "property": "refractive index and optical absorption", "method": {"name": "r²SCAN by independent particles, moved to HSE06's gap, without excitons, local fields, phonons or spin–orbit coupling", "program": "dft", "known_error": "In our tests on 54 crystals with direct gaps over 1.2 eV, it missed the refractive index measured below the gap by 3% on average, while Abbe numbers were about a quarter too high, and absorption near the edge was often only half the measured."}, "notes": ["The onsets share the error of HSE06's gap. In our tests on 19 crystals other than halides to which it gave over 6 eV, HSE06 missed the measured gap, mostly an edge of absorption, by 0.65 eV on average, and was usually too narrow.", "The remaining notes are on the crystal's structure and ground state.", "The gap in r²SCAN is typically 20 to 30% too narrow, by our tests."], "values": {"refractive_index_at_long_wavelengths": 1.56, "electronic_permittivity": 2.42, "refractive_index_at_589_nm": 1.57, "refractive_index_at_589_nm_by_polarisation": {"at 48° from c": 1.55, "at 42° from c": 1.57, "at 17° from b": 1.58}, "birefringence_at_long_wavelengths": 0.023, "birefringence_at_589_nm": 0.025, "abbe_number": 75, "onset_of_direct_absorption_at_1_per_μm_eV": 8.19, "onset_above_band_gap_eV": 1.64, "onset_of_direct_absorption_at_10_per_μm_eV": 8.78, "direct_absorption_at_589_nm_per_μm": 0, "efficiency_of_an_ideal_solar_cell_0.5_μm_thick_by_direct_absorption_percent": 0.0}, "structure": {"cell": {"a": 6.727, "b": 7.881, "c": 8.194, "alpha": 98.49, "beta": 91.01, "gamma": 103.4}, "sites": [["K", "2i", 0.1692, 0.169, 0.4255], ["K", "2i", 0.1839, 0.5537, 0.7601], ["K", "2i", 0.2965, 0.1516, 0.9342], ["N", "2i", 0.2525, 0.6229, 0.1243], ["H", "2i", 0.2719, 0.7962, 0.5253], ["H", "2i", 0.4048, 0.9503, 0.6507], ["S", "2i", 0.1842, 0.8066, 0.1475], ["S", "2i", 0.3547, 0.5611, 0.2777], ["O", "2i", 0.0239, 0.808, 0.2686], ["O", "2i", 0.103, 0.8163, 0.9823], ["O", "2i", 0.2162, 0.5541, 0.4167], ["O", "2i", 0.2652, 0.897, 0.6075], ["O", "2i", 0.3609, 0.9587, 0.1999], ["O", "2i", 0.3805, 0.3838, 0.2141], ["O", "2i", 0.4458, 0.317, 0.6698]], "relaxed_in": "r²SCAN", "starting_structure": "a measured one from the Crystallography Open Database"}, "ground_state": {"method": "r²SCAN", "program": "dft", "energy_above_hull_meV_per_atom": 92, "magnetic_order": "none"}, "notes_on_the_results": {"notes": ["Every transition is moved up by 1.04 eV, which makes the least direct gap 6.61 eV, as in HSE06. The band gap in HSE06 is 6.55 eV, and without phonons nothing is absorbed between the two.", "The transition across r²SCAN's least direct gap, at Γ, is forbidden or nearly so: its Kane energy 2|p|²/m is under 0.01 eV. The first transition at that point whose mean Kane energy is 1 eV or more lies 1.81 eV higher.", "Direct absorption that is under 1 per μm, but can still matter in a thick piece, begins at the least direct gap of 6.61 eV.", "Some polarisation reaches 1 per μm at 7.83 eV, and at 8.27 eV all of them do, a spread of 0.44 eV. The first polarisation lies at 15° from b and the last at 38° from a, 81° apart. In between, the strongest absorption falls back to 1.1 per μm, at 8.07 eV.", "Up to 14 eV, the mean ε₂, smoothed, has peaks of 2.3 at 9.2 eV, 2.6 at 9.8 eV and 2.7 at 11.7 eV."]}, "run_times": {"this_property": ["HSE06 single point with band energies (30 atoms, 18 k-points, bands at 6 k-points): 30 s on 16 vCPUs (AMD EPYC).", "r²SCAN single point with independent-particle optics, 2 runs (30 atoms, 48 k-points): 17 s (1 k-point for the optics, 62 empty bands) and 4.5 min (96 empty bands) on 16 vCPUs (AMD EPYC).", "Together these used 85 vCPU-minutes."]}}